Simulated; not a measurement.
{"formula": "BaZnAl3", "space_group": "I4mm", "property": "optical response and colour of a metal", "method": {"name": "r²SCAN", "program": "dft", "known_error": "In our tests on 21 metals, its reflectance near 633 nm missed the measured one by 4 percentage points in the median, but by 19 to 28 in copper, TiN and AuAl₂, and in an earlier test by 38 in VN."}, "notes": ["The spectrum is that of independent particles, without local fields or spin–orbit coupling. The free electrons' damping isn't calculated, but taken as 0.1 eV. The transitions between bands are smeared by 0.1 eV, and their lifetimes, which would smooth peaks and dips, are left out.", "A reflectance is a flat surface's at normal incidence, and the colour is that of its mirror reflection in daylight. They and ε are means over polarisations. The film is free-standing and has that mean ε, and the sunlight is AM1.5G. The sphere is far smaller than the wavelength, and a value for a range is a mean over photon energy.", "The lowest plasmon is taken as the first energy at which ε₁ rises through zero with an ε₂ under 2, or under 5 if that zero is sharp. The strongest peak of energy loss can lie far higher. Over 8 eV ε₁ often grazes zero, so the plasmon can be many eV wide, and another zero could have counted. Its energy hasn't been tested against measurement."], "structure": {"cell": {"a": 4.443, "c": 11.504}, "sites": [["Ba", "2a", 0, 0, 0], ["Zn", "2a", 0, 0, 0.3819], ["Al", "2a", 0, 0, 0.6157], ["Al", "4b", 0, 0.5, 0.2535]], "relaxed_in": "r²SCAN", "starting_structure": "a guess, made by putting other elements into another crystal's structure, and relaxing or resizing it with learned potentials"}, "values": {"unscreened_plasma_energy_of_free_electrons_eV": 4.54, "least_unscreened_plasma_energy_over_polarisations_eV": 3.53, "polarisation_of_plasmon_and_onset": "across c", "lowest_plasmon_eV": 11.73, "interband_onset_eV": null, "reflectance_percent": {"450 nm": 59, "550 nm": 57, "633 nm": 57, "650 nm": 56}, "permittivity_at_633_nm": {"ε1": 2.3, "ε2": 27}, "interband_ε2": {"0.5 eV": 47, "0.75 eV": 33, "1 eV": 22, "1.25 eV": 18, "1.5 eV": 19, "2 eV": 27, "3 eV": 17, "5 eV": 5.3}, "colour_CIELAB": {"L*": 80, "a*": 1, "b*": -2, "C*": 2}, "sunlight_absorbed_by_an_opaque_piece_percent": 41, "daylight_through_a_10_nm_film_percent": 18, "width_of_hyperbolic_range_eV": 0.0, "absorption_of_a_small_sphere_in_water_um2_per_um3": {"400 to 700 nm": 12, "700 to 1350 nm": 5.7}, "mean_interband_ε2_from_800_to_2500_nm": 26}, "ground_state": {"method": "r²SCAN", "program": "dft", "energy_above_hull_meV_per_atom": 0, "magnetic_order": "none"}, "notes_on_the_results": {"notes": ["The free electrons' plasma energy is 4.54 eV (5.0 across c and 3.5 along c). The plasmon is given for light polarised across c, where the crystal conducts best. That polarisation's ε₁ first rises through zero at 1.29 eV, but with an ε₂ of 18 that is too damped to count as a plasmon. The lowest zero that is sharp, or has little loss, is the plasmon at 11.73 eV.", "Up to 8 eV, the mean ε₂ of the transitions between bands has a local peak of 27 at 1.9 eV. For light polarised across c, the ε₂ of the transitions between bands is already over 1 at 0.3 eV, the lowest energy that is looked at, so no onset is given. A clear window, in which it stays under 1 just above the plasmon, is looked for only where the plasmon lies under 5 eV.", "At 633 nm, depending on the polarisation, it reflects 60% across c and 51% along c, a contrast of 8 points by the unrounded values.", "The absorption of a small sphere of it in water has no strong, clear peak between 0.5 and 5 eV, but rises to 93 μm² per μm³ by 5 eV. The sphere's plasmon needs ε₁ near −3.5 and a small ε₂.", "From 1.99 eV to 2.48 eV, ε₁ is negative for one polarisation and positive for another, and that is the widest of several such stretches. But to count as hyperbolic it has to be larger in size than ε₂ in both, and no such range is 0.05 eV wide. Within that stretch it comes nearest at 2.20 eV, where ε is −4.0 + 25i across c and 3.2 + 20i along c."]}, "run_times": {"this_property": ["r²SCAN single point with independent-particle optics (5 atoms, 512 k-points, 54 bands, k·p interpolation between the k-points): 37 s on 4 vCPUs (AMD EPYC)."]}}